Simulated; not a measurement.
{"formula": "CaHf15O31", "space_group": "P1", "property": "refractive index and optical absorption", "method": {"name": "r²SCAN by independent particles, moved to HSE06's gap, without excitons, local fields, phonons or spin–orbit coupling", "program": "dft", "known_error": "In our tests on 54 crystals with direct gaps over 1.2 eV, it missed the refractive index measured below the gap by 3% on average, while Abbe numbers were about a quarter too high, and absorption near the edge was often only half the measured."}, "notes": ["The remaining notes are on the crystal's structure and ground state.", "The gap in r²SCAN is typically 20 to 30% too narrow, by our tests."], "structure": {"cell": {"a": 6.789, "b": 7.964, "c": 10.355, "alpha": 90.17, "beta": 90.24, "gamma": 91.91}, "sites": [["Ca", "1a", 0.0007, 0.0006, -0.0011], ["Hf", "1a", 0.0015, 0.994, 0.5098], ["Hf", "1a", 0.0159, 0.4257, 0.4692], ["Hf", "1a", 0.016, 0.4291, 0.9718], ["Hf", "1a", 0.2483, 0.7467, 0.722], ["Hf", "1a", 0.2599, 0.177, 0.2573], ["Hf", "1a", 0.2674, 0.1773, 0.7628], ["Hf", "1a", 0.272, 0.7413, 0.2272], ["Hf", "1a", 0.4928, 0.4904, 0.5175], ["Hf", "1a", 0.4991, 0.4957, 0.0082], ["Hf", "1a", 0.516, 0.9252, 0.9693], ["Hf", "1a", 0.5177, 0.9329, 0.4718], ["Hf", "1a", 0.7473, 0.2381, 0.2167], ["Hf", "1a", 0.7479, 0.6579, 0.2715], ["Hf", "1a", 0.7541, 0.2456, 0.7205], ["Hf", "1a", 0.7656, 0.676, 0.7618], ["O", "1a", 0.0388, 0.6152, 0.3163], ["O", "1a", 0.0427, 0.2432, 0.1238], ["O", "1a", 0.0487, 0.2261, 0.6123], ["O", "1a", 0.0488, 0.6014, 0.8238], ["O", "1a", 0.2083, 0.5868, 0.0754], ["O", "1a", 0.2128, 0.5708, 0.5735], ["O", "1a", 0.2175, 0.9418, 0.3673], ["O", "1a", 0.2425, 0.9484, 0.8583], ["O", "1a", 0.2818, 0.9578, 0.1218], ["O", "1a", 0.2946, 0.9771, 0.6079], ["O", "1a", 0.2939, 0.3591, 0.3992], ["O", "1a", 0.2993, 0.3513, 0.9089], ["O", "1a", 0.4595, 0.6873, 0.8637], ["O", "1a", 0.4639, 0.3207, 0.1539], ["O", "1a", 0.4652, 0.3184, 0.6559], ["O", "1a", 0.4735, 0.6931, 0.3684], ["O", "1a", 0.5424, 0.7232, 0.6202], ["O", "1a", 0.5425, 0.1088, 0.3335], ["O", "1a", 0.548, 0.7201, 0.1263], ["O", "1a", 0.5599, 0.1096, 0.8336], ["O", "1a", 0.7038, 0.0523, 0.0938], ["O", "1a", 0.7168, 0.4446, 0.3732], ["O", "1a", 0.7183, 0.0673, 0.5785], ["O", "1a", 0.7211, 0.4471, 0.8709], ["O", "1a", 0.7793, 0.8336, 0.9088], ["O", "1a", 0.7904, 0.4794, 0.1141], ["O", "1a", 0.7936, 0.4717, 0.6111], ["O", "1a", 0.7991, 0.8572, 0.3925], ["O", "1a", 0.964, 0.8217, 0.6536], ["O", "1a", 0.9681, 0.1949, 0.3622], ["O", "1a", 0.9791, 0.2108, 0.852]], "relaxed_in": "r²SCAN", "starting_structure": "a calculated one from the Open Quantum Materials Database"}, "values": {"refractive_index_at_long_wavelengths": 2.05, "electronic_permittivity": 4.18, "refractive_index_at_589_nm": 2.08, "refractive_index_at_589_nm_by_polarisation": {"at 36° from b": 2.04, "at 40° from c": 2.09, "at 51° from c": 2.1}, "birefringence_at_long_wavelengths": 0.054, "birefringence_at_589_nm": 0.058, "abbe_number": 47, "onset_of_direct_absorption_at_1_per_μm_eV": 5.24, "onset_above_band_gap_eV": 0.33, "onset_of_direct_absorption_at_10_per_μm_eV": 6.45, "direct_absorption_at_589_nm_per_μm": 0, "efficiency_of_an_ideal_solar_cell_0.5_μm_thick_by_direct_absorption_percent": 0.0}, "ground_state": {"method": "r²SCAN", "program": "dft", "energy_above_hull_meV_per_atom": 48, "magnetic_order": "none"}, "notes_on_the_results": {"notes": ["Every transition is moved up by 1.07 eV, which makes the least direct gap 4.90 eV, as in HSE06. That is also its band gap. The calculated cell is nearly 4 copies of a smaller one, whose bands it folds together, so the least direct gap here may be an indirect gap of that smaller cell.", "The transition across r²SCAN's least direct gap, at Γ in this cell's folded zone, is forbidden or nearly so: its Kane energy 2|p|²/m is under 0.01 eV. The first transition at that point whose mean Kane energy is 1 eV or more lies 2.02 eV higher.", "Direct absorption that is under 1 per μm, but can still matter in a thick piece, begins at the least direct gap of 4.90 eV.", "Some polarisation reaches 1 per μm at 5.06 eV, and at 5.37 eV all of them do, a spread of 0.31 eV. The first polarisation lies at 29° from a and the last at 35° from b, 72° apart. In between, the strongest absorption falls back to 1.5 per μm, at 5.20 eV.", "The onsets share the error of HSE06's gap. In our tests on crystals other than halides to which it gave 4 to 6 eV, HSE06 missed 14 measured band gaps by 0.4 eV on average, nearly always too narrow, and 28 edges of absorption by as much, either way."]}, "run_times": {"this_property": ["HSE06 single point with band energies (47 atoms, 12 k-points, bands at 6 k-points): 2.0 min on 32 vCPUs (AMD EPYC).", "r²SCAN single point with independent-particle optics (47 atoms, 32 k-points, 16-point k-mesh for the optics, 500 bands, k·p interpolation between the k-points): 2.6 min on 16 vCPUs (AMD EPYC).", "r²SCAN single point with independent-particle optics (47 atoms, 32 k-points, 1 k-point for the optics, 156 empty bands): 88 s on 16 vCPUs (AMD EPYC).", "Together these used 2.2 vCPU-hours."]}}